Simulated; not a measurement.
{"fragment": "Cl", "formula": "Cl", "covered_by": "F*, 24 in the cell, or 15.2 a nm²", "face": "MnP-type RhSi(011)", "about": "Part of a network of reactions for the thermal atomic layer deposition of RhSi on itself. The slab was cut from the crystal at rev-vdW-DF2's lattice (a = 5.570, b = 3.107, c = 6.393 Å), and is 7.0 Å thick, with its lowest 50% of atoms held and Si outermost. In rev-vdW-DF2 it had the lowest surface energy of 38 endings of 9 low-index faces that aren't polar, each in its smallest cell, at chemical potentials midway between those of the film's equilibria with its two neighbouring solids. In rev-vdW-DF2's tests of this slab with Cl, CO and an adatom, a finer k-mesh than the energies' moved an energy of adsorption by up to 0.02 eV (1.2%), and more held layers by 0.05 eV (3.8%), where the percentages are of those energies' mean size. The film is taken to be this form of the crystal, though it may grow in another, or be amorphous.", "method": "Plane-wave PAW DFT in our DFT code. rev-vdW-DF2 made the structures and vibrations, from starts that learned potentials proposed, and r²SCAN+rVV10, optB88-vdW and RPBE are single points on those structures. optB88-vdW is close kin to rev-vdW-DF2, so their agreement shows little. RPBE has no dispersion, so it binds large fragments too weakly, to the slab and to each other. A star marks what is adsorbed. Energies are electronic, with no zero-point energy unless they say so. PET-MAD ran with D3 dispersion. The slab is Rh48Si48, with its lowest 48 atoms held, in a cell of 1.58 nm² by 22.5 Å, with a dipole correction. Its k-mesh is 2×2 shifted for structures and 2×2 shifted for energies, which are extrapolated from a Gaussian smearing of 0.2 eV. Each energy had a search for lower electronic states. rev-vdW-DF2's also tested for a magnet, and the other methods have spin only where it found one. In a bond or a structure the slab's atoms are marked (s) and the layer's (l), and z is from the slab's highest atom under the layer alone. Atoms count as bonded within 1.22 times the sum of their covalent radii plus 0.1 Å, and hollows of different stacking aren't told apart. Wavenumbers are with the slab held still, so by the reduced mass the stretch of a bond to one of its atoms is too low, by up to about half where that atom is much the lighter. The layer is held still too, so the stretch of a heavy atom's bond to one of its light atoms can be several times too low. The layer's copies are spectators, and whatever the equation names is added to them. Every structure has that same count, which stay whole on the slab but are arranged anew, and its energy is taken against the layer alone, as its own search arranged it, which needn't be the lowest way. What is added can squeeze the spectators into the rest of a small cell, which can cost more than on a wide face at this coverage. Only a metal atom that is added, bare or in a complex, may bond to spectators, and not if one of its ligands is their like. Any other bond to one counts as another species, and so as another step. Whether such a layer would form, or last at a process's temperature, isn't tested here.", "the_layer_alone_in_rev-vdW-DF2": {"copies_by_their_bonds": {"F to 1 Si": 16, "F to 1 Rh and 1 Si": 4, "F to 2 Rh and 1 Si": 4}, "copies_under_a_slab_atom": 4, "it_rebuilds_the_face": "It moves atoms of the slab by up to about 1.7 Å."}, "known_errors": ["Against 9 binding energies of H, O and small molecules on Ru, Rh and Ir, derived from measurements, the mean absolute error was 0.33 eV (29% of the mean size) in rev-vdW-DF2, 0.49 (43%) in r²SCAN+rVV10, 0.33 (29%) in optB88-vdW and 0.29 (25%) in RPBE. In rev-vdW-DF2, all of them were too strong. RPBE's error is mostly that of NH₃ and two alkanes, which it binds too weakly or not at all. In rev-vdW-DF2, 7 differences between them of over 0.2 eV (0.61 on average) were 25% off, and 100% had the right sign. So rev-vdW-DF2 missed our pass mark (0.2 eV and 25%, with differences under 50% off and 85% right in sign). Trends between faces are barely tested. No measured case had a halogen, a precursor or a large ligand, or was on Mo or a compound.", "That check is of clean faces. Among spectators only two values were checked, water's binding among O on Ru and CO's barrier to burning among O on Rh (with 0.44 of a layer, against the measured 0.5), and the mean absolute error was 0.18 eV (20% of the mean size) in rev-vdW-DF2, 0.33 (37%) in r²SCAN+rVV10, 0.18 (21%) in optB88-vdW and 0.27 (30%) in RPBE. These are too few for a pass.", "A lower arrangement may exist. A fragment that is no step's reactant has seldom had such a start.", "Of 161 random states and tops on covered faces, a search twice as long from another seed found one lower by over 0.1 eV for 29 (18%), by 1.12 eV at most, and only a higher one for 25. It found one for 1 of the 2 that had none.", "In 14 random cases with no spin in the narrower cells, VASP's r²SCAN+rVV10 gave the saddles' heights over their two ends within 0.008 eV of this program's on average (1.0% of their mean size), and 0.04 eV at worst."], "search": "The learned potential PET-MAD relaxed 116 starts, and then 64 changes to the lowest. Some were set aside, as one of the slab's atoms left its site (68 starts). Another learned potential relaxed the lowest again. DFT relaxed 3 of the proposed structures.", "reaction": "Cl(g) → Cl*", "its_energy_eV": {"covered": {"rev-vdW-DF2": -2.77, "r²SCAN+rVV10": -2.9, "optB88-vdW": -2.77, "RPBE": -1.99, "range": "0.91 eV, 35% of their mean size (0.13 eV without RPBE)", "signs": "agree"}, "clean": {"rev-vdW-DF2": -3.63, "r²SCAN+rVV10": -3.73, "optB88-vdW": -3.63, "RPBE": -3.3}}, "rise_from_the_clean_face_eV": {"rev-vdW-DF2": 0.86, "r²SCAN+rVV10": 0.83, "optB88-vdW": 0.86, "RPBE": 1.3, "range": "0.47 eV, 49% of their mean size (0.03 eV without RPBE)", "signs": "agree"}, "in_rev-vdW-DF2": {"bonded": "Cl to 2 Rh", "bonded_on_the_clean_face": "Cl to 1 Si", "bonds_to_the_slab_Å": {"Cl1–Rh(s)": [2.36, 2.52]}, "bader_charge_e": -0.38, "work_function_eV": {"the_layer_alone": 6.98, "with_it": 7.01}, "wavenumbers_cm-1": "103 163 255", "to_the_nearest_spectators_Å": ["Cl1–F(l) 3.07", "Cl1–F(l) 3.07", "Cl1–F(l) 3.24"], "structure_Å": "Cl1 0.00 0.00 -0.29; Rh(s) -0.67 -0.99 -2.33; Rh(s) 0.97 1.65 -1.94; F(l) 3.02 -0.50 -0.04; F(l) 1.57 -2.05 1.38; F(l) -0.43 -3.21 -0.08"}, "doubts": ["Some of these results are doubtful; see the notes after them."], "notes_on_the_results": {"doubts": ["Cl*, with the layer, moves an atom of the slab by about 2.23 Å, so it doesn't simply lie on the face as that was cut.", "In rev-vdW-DF2 1 of 3 starts of Cl* didn't stay as they were. The lowest of those moved an atom of the surface by 3.7 Å, 0.27 eV below the given state, which may be short-lived.", "The layer itself may not last. In rev-vdW-DF2 a structure of it in which one of the slab's atoms left its site lay 2.40 eV lower, and was set aside."]}, "run_times": ["a search for a fragment's layers with the learned potential PET-MAD (128 atoms): 7,575 s on 16 vCPUs (AMD EPYC).", "anneals by molecular dynamics, and relaxations with a learned potential, and not DFT (120 atoms): 134 s on one shared H100.", "relaxations with a learned potential, and not DFT, 2 runs (120 to 121 atoms): 3 to 4 s each on one shared H100.", "rev-vdW-DF2 relaxation of a slab in our DFT code, 8 runs (120 to 121 atoms): 133 to 1,028 s each on 16 vCPUs (AMD EPYC, Intel Xeon).", "rev-vdW-DF2 single point on a slab in our DFT code, with a search for lower electronic states, 5 runs (120 to 121 atoms): 44 to 847 s each on 16 vCPUs (AMD EPYC, Intel Xeon).", "a search for a fragment's poses with the learned potential PET-MAD (97 atoms): 72 s on 16 vCPUs (AMD EPYC).", "a search for a fragment's poses among spectators with the learned potential PET-MAD (121 atoms): 1,521 s on 16 vCPUs (AMD EPYC).", "r²SCAN+rVV10 single point on a slab in our DFT code, with a search for lower electronic states, 3 runs (120 to 121 atoms): 164 to 215 s each on 16 vCPUs (AMD EPYC).", "optB88-vdW single point on a slab in our DFT code, with a search for lower electronic states, 3 runs (120 to 121 atoms): 51 to 60 s each on 16 vCPUs (AMD EPYC, Intel Xeon).", "RPBE single point on a slab in our DFT code, with a search for lower electronic states, 3 runs (120 to 121 atoms): 33 to 101 s each on 16 vCPUs (AMD EPYC, Intel Xeon).", "rev-vdW-DF2 force constants of an adsorbate by finite differences in our DFT code (121 atoms): 141 s on 16 vCPUs (AMD EPYC)."]}